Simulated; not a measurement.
{"formula": "MnAlSi", "space_group": "I4mm", "property": "point defect", "of": {"defect": "Si vacancy"}, "method": {"name": "HSE06 supercell at one k-point, with the atoms held where r²SCAN left them after a search in PBEsol, and corrected for its size", "program": "VASP 6.6.1, with our DFT code for the band gap and the permittivities, and pydefect 0.10.1 for the correction", "known_error": "This sort of defect wasn't checked systematically, but donors' levels deeper than 0.1 eV were 0.3 eV from measured ones on average, and anion vacancies' 0.5 eV."}, "notes": ["Charges from +2 to −4 were calculated, in a supercell of 60 atoms whose images lie 9.5 Å apart. There, at one mean-value k-point, away from Γ, VASP relaxed ten defect structures with PBEsol, and then, with r²SCAN, the best at each charge that the defect held. A relaxation stops, often at its first step in the second functional, once it is predicted to gain under 4 meV more in the first or 8 meV in the second, and that gain is counted. One that runs out of steps may have up to 50 meV left. The size correction (after Kumagai and Oba) uses a static permittivity of 37 to 43 by axis.", "The remaining notes are on the crystal's structure and ground state.", "In an intermetallic compound, boride, carbide or silicide of a transition metal, the gap in r²SCAN can be too wide as well as too narrow."], "caution": "Some of these results are doubtful; see the notes after them.", "values": {"host_band_gap_eV": 2.04, "stable_charges": null, "transition_levels": [{"charges": "0/-1", "above_valence_band_eV": null, "below_conduction_band_eV": null}, {"charges": "-1/-2", "above_valence_band_eV": null, "below_conduction_band_eV": null}, {"charges": "-2/-3", "above_valence_band_eV": null, "below_conduction_band_eV": null}, {"charges": "-3/-4", "above_valence_band_eV": null, "below_conduction_band_eV": null}]}, "structure": {"cell": {"a": 2.998, "c": 7.925}, "sites": [["Mn", "2a", 0, 0, 0], ["Al", "2a", 0, 0, 0.3272], ["Si", "2a", 0, 0, 0.6419]], "relaxed_in": "r²SCAN", "starting_structure": "a calculated one from the Alexandria database"}, "ground_state": {"method": "r²SCAN", "program": "our DFT code", "energy_above_hull_meV_per_atom": 30, "magnetic_order": "none"}, "notes_on_the_results": {"notes": ["VASP then ran HSE06 on three of the defect's structures and on the perfect cell, with the atoms held. Those are the states that were stable in r²SCAN or might become so, and the hybrid hasn't tested any other charge. The valence-band top is the perfect cell's highest level, moved by r²SCAN's step from its k-point to the true top, and the gap of 2.0 eV is HSE06's by our DFT code.", "As the Fermi level rises through the gap, the defect's charge seems to go from 0 to −1, then −2, then −3, then −4. (0/−1) isn't settled: at a charge of 0, a further hole may well be held like the one before it, but this method can't show by how much. (−1/−2) isn't settled: at a charge of −1, a further hole may well be held like the one before it, but this method can't show by how much. (−2/−3) isn't settled: at a charge of −2, a further hole may well be held like the one before it, but this method can't show by how much. (−3/−4) isn't settled, and came out 1.91 eV above the valence-band top and 0.13 eV below the conduction-band bottom. It isn't known whether the defect can turn positive.", "Counting from the valence-band top, the study from r²SCAN's energies, in the same gap, has (0/−1) not settled; (−1/−2) not settled; (−2/−3) not settled; (−3/−4) at 1.29 eV. Not all of that study's levels are settled.", "At a charge of −3, with one unpaired electron, its 5 nearest Mn (at first 2.40 to 2.84 Å away) move about 0.1 Å outwards, and its 5 nearest Al (at first 2.49 to 2.58 Å away) move about 0.15 Å inwards. At a charge of −4, its 5 nearest Mn (at first 2.40 to 2.84 Å away) move about 0.1 Å outwards, and its 5 nearest Al (at first 2.49 to 2.58 Å away) move about 0.2 Å inwards.", "At a charge of −3 the host's own atoms have taken moments in the hybrid, which the runs without spin lack. That can make it far too stable, so these levels and energies can't be trusted. That near the conduction-band bottom, and at so high a charge, (−3/−4) may not lie in the gap at all, given the error of the correction for the cell's size.", "These further numbers aren't settled. By HSE06's own states, at −2, −3 and −4, (−2/−3) lies 0.91 eV inside the valence band. The energy of so spread a hole depends on the cell. At its one k-point, the perfect crystal's highest filled level lies 0.18 eV below the valence-band top, and the hole gains up to 0.18 eV by exchange with itself.", "The remaining notes are on the crystal's structure and ground state.", "The crystal lies 30 meV per atom above another structure of this formula, one from our own calculations in space group P4/nmm."]}, "run_times": {"this_property": ["Our DFT code, r²SCAN single point (3 atoms, 243 k-points): 5 s on 4 vCPUs (AMD EPYC).", "Our DFT code, HSE06 single point with band energies (3 atoms, 512 k-points, bands at 5 k-points): 7.5 min on 16 vCPUs (AMD EPYC).", "Our DFT code, r²SCAN single point with band energies (3 atoms, 512 k-points, bands at 4 k-points): 5 s on 4 vCPUs (AMD EPYC).", "Our DFT code, r²SCAN DFPT Γ-point phonons, permittivity and Born charges with their ground state (3 atoms, 800 k-points, further k-points of its own for the field's response): 6 s on 16 vCPUs (AMD EPYC).", "pydefect, finite-size charge corrections, 13 runs: 2 to 3 s each on 4 vCPUs, summing to 30 s.", "Its runs, timed or not, include those on the perfect crystal, and the semilocal search for the defect's structures."]}}